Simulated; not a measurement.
{"material": "amorphous Ti₀.₆Hf₀.₄O₂ on Ge", "family": "amorphous insulators on silicon, germanium and other cubic channels", "design": {"channel": "Ge", "host": "Ti", "guest": "Hf", "share": 0.4, "nitrogen": 0}, "what": "one periodic stack of amorphous Ti₀.₆Hf₀.₄O₂ and Ge(001), with two interfaces", "formula": "Hf16Ti24Ge88O96", "method": "A stack is periodic, with two abrupt interfaces on Ge(001), and has no native oxide, interlayer, hydrogen or fixed charge. The insulator has just enough extra anions to take the electrons of the faces' cut bonds. The insulator was melted and quenched between the faces by the learned potential PET-MAD, with every mass set to 25 u, under restraints that keep the channel whole, its back bonds free of anions, the anions apart and the film unpolarised. Then r²SCAN relaxed it for up to about eight steps at one k-point, with the channel's inner planes held, and lined up the two sides by the potentials at their atoms. The insulator's edges are medians over 6 cells of the glass alone, which PET-MAD quenched and r²SCAN relaxed. They are from PBE0 with 1/ε∞ of exact exchange, in one snapshot of PET-MAD's zero-point and 300 K vibrations. The channel's edges are HSE06's at r²SCAN's lattice, with the valence edge raised as spin–orbit coupling raises r²SCAN's. The code is our DFT code, but for the channel's lattice and spin–orbit shift and the glass's ε∞, which are VASP's.", "check_against_measurements": {"summary": "This method failed its check, against internal photoemission from one group on 12 channels and photoemission from seven groups on silicon. Between channels, a change in the insulator's conduction edge over the channel's valence edge was 0.68 eV off (root mean square), where 0.5 was allowed and predicting no change gives 0.70. A change of insulator was 0.69 eV off for electrons, against 0.64, and 0.87 for holes, against 0.92. Without silica, both were about twice as far off as predicting no change. Against internal photoemission, the conduction edges of insulators other than silica lay 0.5 eV too low on silicon, on average, and 0.5 eV too high on germanium. Barriers for holes were 0.7 eV too high on average, and Al₂O₃'s and HfO₂'s on silicon 0.9 to 2.3 eV too high. Nine of the alloy channels weren't compared, SiGe among them. The channel's gap, which the barrier for electrons subtracts, is unchecked, as are the density, the permittivity and the bonds.", "properties": {}}, "caveats": ["The potential feels no long-range field, and it sets where the ions near the interface end up, and so the interface's dipole. Melting eight pairs again in r²SCAN moved their mean barriers by up to 0.7 eV, and the standard errors leave that out.", "A stack has a gap if r²SCAN gives it over 0.3 eV at its one k-point. The others are averaged in, and the mean is unsound if they are the majority.", "By our own rule, a cell is partly crystallised if its cations' strongest Bragg peak is over half a perfect crystal's. Glassy ones have 0.15 to 0.4 of it, and some lie between.", "The hybrid's gaps of these glasses can miss those of real films by about 2 eV either way. Silica's is 9.9 eV against a measured 8.9 (Afanas'ev and Stesmans, 2000)."], "this_stack": {"electron_barrier_ev": 1.571, "hole_barrier_ev": 2.727, "r2scan_gap_at_one_k_point_ev": 0.506}, "mean_of_all_stacks": {"electron_barrier_ev": 1.535, "hole_barrier_ev": 2.761, "percent_with_a_gap": 100.0}, "partly_crystallised": false, "strongest_bragg_peak_of_the_cations": 0.177, "mean_atom_of_the_channel_faces": {"bonds_to_insulator_anions": 2.188, "bonds_to_insulator_cations": 0.125, "bonds_along_the_face": 0.0, "share_with_under_four_bonds": 0.062}, "largest_force_left_ev_angstrom": 0.096, "quench_ps": 14.1, "structure_from_learned_potential": {"lattice_angstrom": [[11.361, 0.0, 0.0], [0.0, 11.361, 0.0], [0.0, 0.0, 30.805]], "sites_fractional": [["Ge", 0.0181, 0.0287, 0.4592], ["Ge", 0.2382, 0.2189, 0.4543], ["Ge", 0.9977, 0.4975, 0.4553], ["Ge", 0.2331, 0.7383, 0.4586], ["Ge", 0.5038, 0.0152, 0.4799], ["Ge", 0.7776, 0.3061, 0.4794], ["Ge", 0.5128, 0.52, 0.4517], ["Ge", 0.7202, 0.732, 0.4638], ["Ge", 0.1271, 0.3696, 0.4129], ["Ge", 0.3878, 0.1058, 0.4154], ["Ge", 0.1235, 0.8836, 0.4141], ["Ge", 0.3729, 0.6351, 0.4104], ["Ge", 0.6298, 0.3638, 0.4155], ["Ge", 0.8597, 0.1381, 0.421], ["Ge", 0.6083, 0.8846, 0.421], ["Ge", 0.8704, 0.6326, 0.4154], ["Ge", 0.9939, 0.2469, 0.37], ["Ge", 0.2531, 0.9995, 0.3681], ["Ge", 0.9991, 0.7537, 0.3698], ["Ge", 0.25, 0.4987, 0.3686], ["Ge", 0.4969, 0.2461, 0.3699], ["Ge", 0.7473, 0.9986, 0.3732], ["Ge", 0.5045, 0.7572, 0.3683], ["Ge", 0.7498, 0.4992, 0.3699], ["Ge", 0.125, 0.125, 0.3227], ["Ge", 0.375, 0.375, 0.3227], ["Ge", 0.125, 0.625, 0.3227], ["Ge", 0.375, 0.875, 0.3227], ["Ge", 0.625, 0.125, 0.3227], ["Ge", 0.875, 0.375, 0.3227], ["Ge", 0.625, 0.625, 0.3227], ["Ge", 0.875, 0.875, 0.3227], ["Ge", 0.0, 0.0, 0.2766], ["Ge", 0.25, 0.25, 0.2766], ["Ge", 0.0, 0.5, 0.2766], ["Ge", 0.25, 0.75, 0.2766], ["Ge", 0.5, 0.0, 0.2766], ["Ge", 0.75, 0.25, 0.2766], ["Ge", 0.5, 0.5, 0.2766], ["Ge", 0.75, 0.75, 0.2766], ["Ge", 0.125, 0.375, 0.2305], ["Ge", 0.375, 0.125, 0.2305], ["Ge", 0.125, 0.875, 0.2305], ["Ge", 0.375, 0.625, 0.2305], ["Ge", 0.625, 0.375, 0.2305], ["Ge", 0.875, 0.125, 0.2305], ["Ge", 0.625, 0.875, 0.2305], ["Ge", 0.875, 0.625, 0.2305], ["Ge", 0.0, 0.25, 0.1844], ["Ge", 0.25, 0.0, 0.1844], ["Ge", 0.0, 0.75, 0.1844], ["Ge", 0.25, 0.5, 0.1844], ["Ge", 0.5, 0.25, 0.1844], ["Ge", 0.75, 0.0, 0.1844], ["Ge", 0.5, 0.75, 0.1844], ["Ge", 0.75, 0.5, 0.1844], ["Ge", 0.125, 0.125, 0.1383], ["Ge", 0.375, 0.375, 0.1383], ["Ge", 0.125, 0.625, 0.1383], ["Ge", 0.375, 0.875, 0.1383], ["Ge", 0.625, 0.125, 0.1383], ["Ge", 0.875, 0.375, 0.1383], ["Ge", 0.625, 0.625, 0.1383], ["Ge", 0.875, 0.875, 0.1383], ["Ge", 0.0009, 0.9963, 0.0943], ["Ge", 0.2502, 0.2562, 0.0885], ["Ge", 0.0003, 0.4957, 0.0902], ["Ge", 0.251, 0.7495, 0.0908], ["Ge", 0.4995, 0.0016, 0.0884], ["Ge", 0.755, 0.247, 0.0928], ["Ge", 0.4959, 0.5006, 0.0936], ["Ge", 0.7459, 0.7576, 0.0905], ["Ge", 0.1162, 0.3688, 0.0388], ["Ge", 0.3802, 0.1347, 0.0413], ["Ge", 0.1217, 0.8768, 0.0477], ["Ge", 0.3691, 0.6151, 0.0452], ["Ge", 0.624, 0.3753, 0.0522], ["Ge", 0.8783, 0.114, 0.0483], ["Ge", 0.6249, 0.8804, 0.0388], ["Ge", 0.8733, 0.6286, 0.0486], ["Ge", 0.0116, 0.2072, 0.9961], ["Ge", 0.2306, 0.0179, 0.0036], ["Ge", 0.9996, 0.7464, 0.0018], ["Ge", 0.2215, 0.5207, 0.995], ["Ge", 0.5419, 0.2422, 0.9976], ["Ge", 0.7632, 0.0082, 0.992], ["Ge", 0.5113, 0.72, 0.9996], ["Ge", 0.7322, 0.5142, 0.0074], ["Ti", 0.189, 0.3664, 0.7328], ["Ti", 0.8685, 0.8923, 0.5435], ["Hf", 0.3241, 0.8671, 0.9113], ["O", 0.2025, 0.2929, 0.6814], ["Ti", 0.3075, 0.6421, 0.6885], ["O", 0.1613, 0.6751, 0.6574], ["O", 0.9433, 0.8326, 0.5898], ["O", 0.7951, 0.8056, 0.7108], ["O", 0.7718, 0.5289, 0.7155], ["O", 0.4851, 0.0291, 0.8223], ["O", 0.2565, 0.9981, 0.8784], ["O", 0.4657, 0.763, 0.5709], ["O", 0.0275, 0.322, 0.5977], ["Hf", 0.78, 0.5421, 0.6458], ["Hf", 0.5707, 0.7484, 0.6231], ["Hf", 0.1797, 0.9015, 0.7573], ["Ti", 0.8612, 0.8083, 0.6583], ["O", 0.4018, 0.6085, 0.6414], ["O", 0.7534, 0.725, 0.6257], ["O", 0.0876, 0.0195, 0.7239], ["Ti", 0.4536, 0.3744, 0.7865], ["O", 0.5691, 0.3187, 0.9488], ["Ti", 0.7374, 0.0551, 0.6168], ["O", 0.9261, 0.9031, 0.8795], ["Ti", 0.6105, 0.6595, 0.9144], ["O", 0.9654, 0.7144, 0.9441], ["O", 0.9947, 0.5363, 0.7544], ["O", 0.1274, 0.6189, 0.4673], ["Ti", 0.0525, 0.6256, 0.7048], ["O", 0.4782, 0.8598, 0.6691], ["O", 0.7253, 0.7647, 0.9209], ["O", 0.8608, 0.7096, 0.8102], ["O", 0.3482, 0.0897, 0.6577], ["O", 0.931, 0.647, 0.6654], ["Hf", 0.1342, 0.6511, 0.9139], ["Ti", 0.5092, 0.4739, 0.6324], ["Ti", 0.949, 0.2607, 0.6467], ["O", 0.1298, 0.1251, 0.4783], ["O", 0.9361, 0.1642, 0.6998], ["O", 0.6141, 0.5835, 0.5883], ["O", 0.8743, 0.271, 0.7926], ["O", 0.627, 0.923, 0.6152], ["Ti", 0.3565, 0.6492, 0.8261], ["O", 0.0261, 0.8646, 0.6627], ["O", 0.3391, 0.9681, 0.7531], ["O", 0.8797, 0.881, 0.9872], ["O", 0.2291, 0.5085, 0.9385], ["O", 0.4518, 0.4778, 0.5025], ["Ti", 0.7296, 0.283, 0.8192], ["O", 0.6511, 0.693, 0.7768], ["O", 0.0435, 0.5997, 0.8638], ["O", 0.2164, 0.8543, 0.5901], ["O", 0.8405, 0.981, 0.6539], ["Hf", 0.7483, 0.285, 0.94], ["Ti", 0.2394, 0.19, 0.6387], ["O", 0.0565, 0.3001, 0.7525], ["O", 0.0616, 0.7488, 0.7405], ["O", 0.6074, 0.612, 0.6689], ["O", 0.4493, 0.5123, 0.8155], ["O", 0.6572, 0.4041, 0.6478], ["O", 0.7086, 0.9025, 0.8377], ["O", 0.3059, 0.332, 0.7707], ["O", 0.8638, 0.4076, 0.4496], ["O", 0.4156, 0.9904, 0.5831], ["Ti", 0.3538, 0.8592, 0.5532], ["O", 0.0781, 0.655, 0.5748], ["O", 0.3144, 0.2769, 0.499], ["O", 0.3022, 0.6901, 0.8806], ["O", 0.223, 0.6184, 0.8], ["O", 0.0163, 0.4854, 0.5144], ["Ti", 0.342, 0.3588, 0.5479], ["Ti", 0.0016, 0.0288, 0.6743], ["O", 0.4446, 0.6561, 0.7271], ["O", 0.8769, 0.2695, 0.5223], ["O", 0.6893, 0.3968, 0.5172], ["Ti", 0.5696, 0.0931, 0.7814], ["O", 0.4664, 0.727, 0.9448], ["O", 0.4206, 0.7896, 0.8034], ["O", 0.5124, 0.162, 0.733], ["O", 0.7579, 0.2375, 0.8768], ["O", 0.1248, 0.1096, 0.9756], ["O", 0.4875, 0.4034, 0.5758], ["Hf", 0.9914, 0.1248, 0.775], ["O", 0.8435, 0.479, 0.5892], ["O", 0.9176, 0.4009, 0.6747], ["O", 0.0823, 0.1202, 0.6359], ["O", 0.6049, 0.9289, 0.7594], ["O", 0.7182, 0.1173, 0.809], ["O", 0.288, 0.2575, 0.5889], ["O", 0.9631, 0.0981, 0.8447], ["Hf", 0.7723, 0.8505, 0.773], ["O", 0.5953, 0.1308, 0.6429], ["O", 0.7983, 0.4354, 0.9653], ["Hf", 0.806, 0.0413, 0.8638], ["O", 0.5616, 0.2698, 0.8097], ["O", 0.1447, 0.8271, 0.9098], ["Hf", 0.0971, 0.9634, 0.8581], ["O", 0.6178, 0.6157, 0.483], ["Hf", 0.6067, 0.5733, 0.7324], ["O", 0.2449, 0.4817, 0.5513], ["Ti", 0.9362, 0.3873, 0.5574], ["O", 0.133, 0.6529, 0.9876], ["Hf", 0.587, 0.2696, 0.6889], ["Ti", 0.862, 0.8383, 0.9286], ["O", 0.8207, 0.2024, 0.6223], ["Ti", 0.5875, 0.4986, 0.5388], ["O", 0.1129, 0.8279, 0.8156], ["Hf", 0.7214, 0.6089, 0.8302], ["O", 0.7358, 0.4531, 0.7999], ["O", 0.2773, 0.7878, 0.7152], ["O", 0.6229, 0.608, 0.9813], ["O", 0.3878, 0.9157, 0.497], ["O", 0.5301, 0.4151, 0.7368], ["Ti", 0.5399, 0.8783, 0.838], ["O", 0.7775, 0.0052, 0.9311], ["O", 0.3206, 0.9307, 0.9706], ["O", 0.7302, 0.2887, 0.7249], ["O", 0.9132, 0.2257, 0.9528], ["O", 0.6961, 0.5402, 0.8904], ["O", 0.2565, 0.7316, 0.5163], ["Ti", 0.4784, 0.0066, 0.6355], ["Hf", 0.8689, 0.3896, 0.7396], ["Ti", 0.0982, 0.7788, 0.6139], ["O", 0.4424, 0.3587, 0.6613], ["O", 0.9756, 0.9459, 0.5048], ["O", 0.4898, 0.9009, 0.89], ["Ti", 0.1512, 0.5948, 0.5307], ["O", 0.5747, 0.7002, 0.8574], ["O", 0.6784, 0.1567, 0.984], ["O", 0.136, 0.0457, 0.7999], ["O", 0.8863, 0.9801, 0.7727], ["O", 0.7764, 0.7853, 0.5131], ["Hf", 0.4451, 0.8432, 0.7363], ["O", 0.7847, 0.0195, 0.562], ["O", 0.204, 0.5272, 0.7136], ["Hf", 0.0435, 0.6601, 0.8036]]}, "structure_after_r2scan": {"lattice_angstrom": [[11.361, 0.0, 0.0], [0.0, 11.361, 0.0], [0.0, 0.0, 30.805]], "sites_fractional": [["Ge", 0.0224, 0.0278, 0.4605], ["Ge", 0.2398, 0.2197, 0.4545], ["Ge", 0.9977, 0.4939, 0.4562], ["Ge", 0.2318, 0.7352, 0.4604], ["Ge", 0.4993, 0.0132, 0.4821], ["Ge", 0.7783, 0.3016, 0.4791], ["Ge", 0.5127, 0.523, 0.4526], ["Ge", 0.7213, 0.7327, 0.4633], ["Ge", 0.1292, 0.3705, 0.413], ["Ge", 0.3894, 0.1055, 0.4157], ["Ge", 0.1259, 0.8815, 0.4145], ["Ge", 0.3724, 0.6368, 0.4109], ["Ge", 0.6276, 0.3686, 0.4153], ["Ge", 0.865, 0.1338, 0.4199], ["Ge", 0.608, 0.8865, 0.4216], ["Ge", 0.8711, 0.6318, 0.416], ["Ge", 0.9952, 0.2478, 0.3703], ["Ge", 0.2537, 0.0008, 0.3686], ["Ge", 0.9991, 0.7531, 0.37], ["Ge", 0.251, 0.4996, 0.3686], ["Ge", 0.4973, 0.2463, 0.3699], ["Ge", 0.7469, 0.998, 0.3728], ["Ge", 0.5057, 0.7586, 0.3689], ["Ge", 0.7507, 0.5, 0.3702], ["Ge", 0.125, 0.125, 0.3227], ["Ge", 0.375, 0.375, 0.3227], ["Ge", 0.125, 0.625, 0.3227], ["Ge", 0.375, 0.875, 0.3227], ["Ge", 0.625, 0.125, 0.3227], ["Ge", 0.875, 0.375, 0.3227], ["Ge", 0.625, 0.625, 0.3227], ["Ge", 0.875, 0.875, 0.3227], ["Ge", 0.0, 0.0, 0.2766], ["Ge", 0.25, 0.25, 0.2766], ["Ge", 0.0, 0.5, 0.2766], ["Ge", 0.25, 0.75, 0.2766], ["Ge", 0.5, 0.0, 0.2766], ["Ge", 0.75, 0.25, 0.2766], ["Ge", 0.5, 0.5, 0.2766], ["Ge", 0.75, 0.75, 0.2766], ["Ge", 0.125, 0.375, 0.2305], ["Ge", 0.375, 0.125, 0.2305], ["Ge", 0.125, 0.875, 0.2305], ["Ge", 0.375, 0.625, 0.2305], ["Ge", 0.625, 0.375, 0.2305], ["Ge", 0.875, 0.125, 0.2305], ["Ge", 0.625, 0.875, 0.2305], ["Ge", 0.875, 0.625, 0.2305], ["Ge", 0.0, 0.25, 0.1844], ["Ge", 0.25, 0.0, 0.1844], ["Ge", 0.0, 0.75, 0.1844], ["Ge", 0.25, 0.5, 0.1844], ["Ge", 0.5, 0.25, 0.1844], ["Ge", 0.75, 0.0, 0.1844], ["Ge", 0.5, 0.75, 0.1844], ["Ge", 0.75, 0.5, 0.1844], ["Ge", 0.125, 0.125, 0.1383], ["Ge", 0.375, 0.375, 0.1383], ["Ge", 0.125, 0.625, 0.1383], ["Ge", 0.375, 0.875, 0.1383], ["Ge", 0.625, 0.125, 0.1383], ["Ge", 0.875, 0.375, 0.1383], ["Ge", 0.625, 0.625, 0.1383], ["Ge", 0.875, 0.875, 0.1383], ["Ge", 0.0017, 0.9954, 0.0947], ["Ge", 0.2516, 0.2557, 0.0893], ["Ge", 0.001, 0.4955, 0.0911], ["Ge", 0.2515, 0.7484, 0.0915], ["Ge", 0.501, 0.0004, 0.0888], ["Ge", 0.7553, 0.2465, 0.0935], ["Ge", 0.4963, 0.5001, 0.0942], ["Ge", 0.7463, 0.7574, 0.0907], ["Ge", 0.1172, 0.3689, 0.0397], ["Ge", 0.3821, 0.1345, 0.0421], ["Ge", 0.1236, 0.8763, 0.0479], ["Ge", 0.3712, 0.6154, 0.0454], ["Ge", 0.6252, 0.3749, 0.0528], ["Ge", 0.8785, 0.1144, 0.0493], ["Ge", 0.6264, 0.8798, 0.0382], ["Ge", 0.8748, 0.6274, 0.0491], ["Ge", 0.0133, 0.2062, 0.9983], ["Ge", 0.2333, 0.0182, 0.0049], ["Ge", 0.0041, 0.7425, 0.0033], ["Ge", 0.2234, 0.5199, 0.9967], ["Ge", 0.5445, 0.2424, 0.9984], ["Ge", 0.7651, 0.0078, 0.9938], ["Ge", 0.5143, 0.7186, 0.0007], ["Ge", 0.7343, 0.5119, 0.0086], ["Ti", 0.1947, 0.3595, 0.7315], ["Ti", 0.8725, 0.8895, 0.5436], ["Hf", 0.3255, 0.8653, 0.9116], ["O", 0.2027, 0.2869, 0.6793], ["Ti", 0.3107, 0.6376, 0.6891], ["O", 0.164, 0.6706, 0.6584], ["O", 0.9449, 0.8278, 0.5899], ["O", 0.7943, 0.7975, 0.711], ["O", 0.775, 0.5229, 0.7157], ["O", 0.4912, 0.025, 0.8222], ["O", 0.2582, 0.994, 0.8779], ["O", 0.4662, 0.7606, 0.5713], ["O", 0.0283, 0.3152, 0.5969], ["Hf", 0.783, 0.5379, 0.6461], ["Hf", 0.5701, 0.7439, 0.6236], ["Hf", 0.1805, 0.8977, 0.757], ["Ti", 0.8611, 0.804, 0.6586], ["O", 0.4068, 0.609, 0.6418], ["O", 0.7542, 0.7204, 0.626], ["O", 0.0947, 0.0181, 0.7225], ["Ti", 0.4585, 0.3701, 0.7875], ["O", 0.5714, 0.3149, 0.949], ["Ti", 0.737, 0.0506, 0.6173], ["O", 0.9292, 0.9038, 0.8824], ["Ti", 0.6153, 0.6587, 0.9159], ["O", 0.9679, 0.7127, 0.9459], ["O", 0.9975, 0.5321, 0.7549], ["O", 0.1247, 0.6174, 0.4684], ["Ti", 0.0547, 0.6199, 0.7048], ["O", 0.4799, 0.8568, 0.6701], ["O", 0.7267, 0.7672, 0.925], ["O", 0.8655, 0.7073, 0.8107], ["O", 0.3472, 0.0846, 0.6584], ["O", 0.9338, 0.6433, 0.665], ["Hf", 0.1365, 0.6472, 0.9144], ["Ti", 0.5119, 0.4706, 0.633], ["Ti", 0.9504, 0.2553, 0.6462], ["O", 0.1317, 0.127, 0.4789], ["O", 0.9382, 0.1606, 0.6997], ["O", 0.6146, 0.581, 0.5883], ["O", 0.8789, 0.2683, 0.7926], ["O", 0.6264, 0.919, 0.6156], ["Ti", 0.3588, 0.6449, 0.8268], ["O", 0.0265, 0.86, 0.6632], ["O", 0.3408, 0.9616, 0.7547], ["O", 0.8848, 0.8826, 0.9892], ["O", 0.2281, 0.5042, 0.9404], ["O", 0.4524, 0.48, 0.5034], ["Ti", 0.7349, 0.2801, 0.8202], ["O", 0.6549, 0.6881, 0.7778], ["O", 0.0464, 0.5969, 0.8642], ["O", 0.2158, 0.8495, 0.5914], ["O", 0.8395, 0.9762, 0.6548], ["Hf", 0.7512, 0.2815, 0.9412], ["Ti", 0.2383, 0.1816, 0.6377], ["O", 0.0625, 0.2951, 0.7519], ["O", 0.0644, 0.7434, 0.7405], ["O", 0.6107, 0.607, 0.6692], ["O", 0.4526, 0.5079, 0.8168], ["O", 0.6593, 0.4004, 0.648], ["O", 0.7126, 0.901, 0.8381], ["O", 0.313, 0.3268, 0.7689], ["O", 0.8727, 0.3944, 0.4492], ["O", 0.4143, 0.9871, 0.5836], ["Ti", 0.353, 0.8556, 0.554], ["O", 0.0782, 0.6468, 0.5761], ["O", 0.3198, 0.2753, 0.4988], ["O", 0.3044, 0.6853, 0.8815], ["O", 0.2269, 0.6153, 0.7997], ["O", 0.0172, 0.479, 0.5152], ["Ti", 0.3451, 0.3545, 0.5485], ["Ti", 0.0028, 0.0243, 0.6745], ["O", 0.448, 0.6519, 0.728], ["O", 0.8725, 0.2621, 0.5232], ["O", 0.6903, 0.3969, 0.5153], ["Ti", 0.5763, 0.0895, 0.7813], ["O", 0.4693, 0.7254, 0.9459], ["O", 0.4261, 0.7845, 0.8049], ["O", 0.5163, 0.1584, 0.7335], ["O", 0.7619, 0.2317, 0.8779], ["O", 0.1258, 0.1092, 0.9778], ["O", 0.4906, 0.3981, 0.5763], ["Hf", 0.9928, 0.1206, 0.7744], ["O", 0.8438, 0.4716, 0.5897], ["O", 0.9218, 0.3961, 0.6745], ["O", 0.0814, 0.1131, 0.6348], ["O", 0.6098, 0.9252, 0.7587], ["O", 0.7252, 0.1145, 0.809], ["O", 0.2927, 0.2517, 0.5889], ["O", 0.9631, 0.0929, 0.8435], ["Hf", 0.775, 0.8468, 0.7727], ["O", 0.5948, 0.1263, 0.6438], ["O", 0.7981, 0.4329, 0.9662], ["Hf", 0.808, 0.0398, 0.8653], ["O", 0.5673, 0.2661, 0.8105], ["O", 0.1472, 0.823, 0.9102], ["Hf", 0.0986, 0.959, 0.8579], ["O", 0.6193, 0.6172, 0.4823], ["Hf", 0.6105, 0.5703, 0.7328], ["O", 0.2461, 0.4762, 0.5527], ["Ti", 0.935, 0.3798, 0.5572], ["O", 0.1379, 0.6544, 0.9891], ["Hf", 0.5902, 0.2661, 0.6893], ["Ti", 0.8655, 0.8384, 0.9313], ["O", 0.8196, 0.1979, 0.6234], ["Ti", 0.5882, 0.4949, 0.5392], ["O", 0.1149, 0.8228, 0.8158], ["Hf", 0.7269, 0.6066, 0.8312], ["O", 0.74, 0.4496, 0.8024], ["O", 0.2805, 0.7826, 0.7158], ["O", 0.6256, 0.6069, 0.983], ["O", 0.3831, 0.9117, 0.498], ["O", 0.5376, 0.4111, 0.7386], ["Ti", 0.5437, 0.8752, 0.8396], ["O", 0.7788, 0.006, 0.9332], ["O", 0.3197, 0.9314, 0.9702], ["O", 0.7339, 0.284, 0.7247], ["O", 0.9158, 0.2249, 0.9547], ["O", 0.7034, 0.5416, 0.8922], ["O", 0.2551, 0.7261, 0.5178], ["Ti", 0.4786, 0.0022, 0.636], ["Hf", 0.8733, 0.3841, 0.739], ["Ti", 0.0981, 0.7724, 0.6145], ["O", 0.445, 0.3588, 0.6632], ["O", 0.9825, 0.9466, 0.5067], ["O", 0.4925, 0.9001, 0.8912], ["Ti", 0.1514, 0.5886, 0.5318], ["O", 0.5825, 0.6996, 0.8589], ["O", 0.6811, 0.1563, 0.9864], ["O", 0.1359, 0.0398, 0.7995], ["O", 0.8906, 0.9744, 0.7697], ["O", 0.7808, 0.7845, 0.5124], ["Hf", 0.4477, 0.8388, 0.7374], ["O", 0.7866, 0.0138, 0.5629], ["O", 0.2071, 0.5207, 0.7136], ["Hf", 0.0466, 0.6556, 0.8036]]}, "definitions": "The barrier for holes is the channel's valence edge less the insulator's, and that for electrons is the insulator's conduction edge less the channel's. By our own rule, the glass's valence edge passes over one filled level for every 20 anions, which in oxides usually puts it 0.2 to 0.7 eV under the highest, and with nitrogen can put it further. Its conduction edge passes over up to as many empty levels that are spread over fewer than ten atoms.", "run_times": ["r²SCAN and HSE06 on the channel's crystal in our DFT code (8 atoms): 44 s on 16 vCPUs (Intel Xeon).", "melt, quench and vibrations of the glass with PET-MAD, 6 runs (105 atoms): 894 to 1,101 s each on 4 vCPUs (Intel Xeon).", "r²SCAN relaxation of the glass in our DFT code, 6 runs (105 atoms): 194 to 494 s each on 16 vCPUs (AMD EPYC).", "levels of the glass in our DFT code, once with HSE06 and twice with dielectric-dependent PBE0, 6 runs (105 atoms): 345 to 821 s each on 16 vCPUs (AMD EPYC, Intel Xeon).", "melt and quench of the insulator on the channel with PET-MAD, 10 runs (224 atoms): 819 to 1,244 s each on 16 vCPUs (AMD EPYC, Intel Xeon).", "r²SCAN relaxation of the stack in our DFT code, 10 runs (224 atoms): 231 to 688 s each on 16 vCPUs (AMD EPYC, Intel Xeon)."]}